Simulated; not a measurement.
{"formula": "Ti2Te3Se", "space_group": "P-3m1", "property": "band gap", "method": {"name": "HSE06, without phonons or spin–orbit coupling, but for the values that name the coupling", "program": "dft", "known_error": "In our tests HSE06 closed several narrow gaps, of up to 0.3 eV, and an optical one of 0.75 eV. A zero can also be false where the real crystal has a lower symmetry."}, "notes": ["The calculation keeps the crystal's symmetry, so it could miss a gap that needs orbitals or charges to order, or atoms to pair."], "caution": "The crystal's structure or ground state is in some doubt; see the notes after the results.", "structure": {"cell": {"a": 7.41, "c": 6.611}, "sites": [["Ti", "1a", 0, 0, 0], ["Ti", "3e", 0.5, 0, 0], ["Te", "6i", 0.1668, 0.8332, 0.2638], ["Se", "2d", "1/3", "2/3", 0.7848]], "relaxed_in": "r²SCAN+rVV10", "starting_structure": "a calculated one from the Alexandria database"}, "values": {"band_gap_eV": 0.0, "band_gap_with_spin_orbit_eV": 0.0}, "ground_state": {"method": "r²SCAN+rVV10", "program": "dft", "energy_above_hull_meV_per_atom": 12, "band_gap_eV": 0.0, "band_gap_with_spin_orbit_eV": 0.0, "magnetic_order": "none"}, "notes_on_the_results": {"notes": ["When HSE06 is made self-consistent with spin–orbit coupling, there is still no gap.", "The remaining notes are on the crystal's structure and ground state.", "Another structure of this formula, one from OQMD in space group Pm, lies 6 meV per atom below the crystal."]}, "run_times": {"this_property": ["HSE06 single point with band energies (12 atoms, 4×4×4 k-mesh, bands at 4 k-points): 55 s on 16 vCPUs (Intel Xeon).", "HSE06 single point (12 atoms, 4×4×4 k-mesh): 32 s on 16 vCPUs (Intel Xeon).", "r²SCAN+SOC single point with band energies (12 atoms, 5×5×5 k-mesh, with a search for the band edges over many further k-points): 30 s on 16 vCPUs (Intel Xeon).", "HSE06+SOC single point with band energies (12 atoms, 4×4×4 k-mesh, bands at 4 k-points): 9.1 min on 32 vCPUs (Intel Xeon).", "r²SCAN single point (12 atoms, 36 k-points): 11 s on 4 vCPUs (Intel Xeon).", "r²SCAN single point (12 atoms, 384 k-points): 9 s on 16 vCPUs (AMD EPYC).", "r²SCAN single point with band energies (12 atoms, 162 k-points, bands at 102 k-points): 21 s on 16 vCPUs (Intel Xeon).", "Together these used 5.5 vCPU-hours."]}}